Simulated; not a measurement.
{"formula": "C18H9F4N3O4", "space_group": "P-1", "property": "electric field gradients and quadrupole couplings", "method": {"name": "r²SCAN+rVV10", "program": "dft", "known_error": "In our tests on 74 crystals, 83 quadrupole couplings of various elements lay typically 10% from the measured ones, and within 25% four times in five, though small ones can be far off."}, "notes": ["The gradients are for atoms at rest. Vzz is the tensor's principal value of largest size. A coupling is the size of eQVzz/h, for the isotope's tabulated quadrupole moment Q (Stone, IAEA, INDC(NDS)-0833, 2021). A site's number counts its element's sites in the structure's order.", "Our tests had no ²H, and no ¹⁴N in a molecule. Where water or a CH₃, NH₃ or NH₄ group turns, a measured coupling is an average, and can be far smaller.", "The remaining notes are on the crystal's structure and ground state.", "In a crystal of molecules, the gap in r²SCAN+rVV10 was typically 35 to 45% narrower than by G₀W₀ in our tests."], "caution": "Some of these results are doubtful; see the notes after them.", "values": {"sites": {"C1": {"Vzz_1e21_V_per_m2": 3.41, "asymmetry": 0.1}, "C2": {"Vzz_1e21_V_per_m2": 2.46, "asymmetry": 0.76}, "C3": {"Vzz_1e21_V_per_m2": 2.78, "asymmetry": 0.19}, "C4": {"Vzz_1e21_V_per_m2": 2.89, "asymmetry": 0.2}, "C5": {"Vzz_1e21_V_per_m2": 2.09, "asymmetry": 0.7}, "C6": {"Vzz_1e21_V_per_m2": -2.34, "asymmetry": 0.07}, "C7": {"Vzz_1e21_V_per_m2": 3.34, "asymmetry": 0.12}, "C8": {"Vzz_1e21_V_per_m2": -3.0, "asymmetry": 0.23}, "C9": {"Vzz_1e21_V_per_m2": -3.37, "asymmetry": 0.84}, "C10": {"Vzz_1e21_V_per_m2": 4.73, "asymmetry": 0.21}, "C11": {"Vzz_1e21_V_per_m2": 4.82, "asymmetry": 0.22}, "C12": {"Vzz_1e21_V_per_m2": 2.75, "asymmetry": 1.0}, "C13": {"Vzz_1e21_V_per_m2": 4.53, "asymmetry": 0.27}, "C14": {"Vzz_1e21_V_per_m2": 3.84, "asymmetry": 0.77}, "C15": {"Vzz_1e21_V_per_m2": -2.11, "asymmetry": 0.47}, "C16": {"Vzz_1e21_V_per_m2": 0.48, "asymmetry": 0.62}, "C17": {"Vzz_1e21_V_per_m2": 3.84, "asymmetry": 0.78}, "C18": {"Vzz_1e21_V_per_m2": 4.13, "asymmetry": 0.43}, "H1": {"Vzz_1e21_V_per_m2": 2.83, "asymmetry": 0.04, "isotope": "2H", "quadrupole_coupling_size_MHz": 0.196, "highest_NQR_line_MHz": 0.149}, "H2": {"Vzz_1e21_V_per_m2": 2.89, "asymmetry": 0.06, "isotope": "2H", "quadrupole_coupling_size_MHz": 0.2, "highest_NQR_line_MHz": 0.153}, "H3": {"Vzz_1e21_V_per_m2": 2.88, "asymmetry": 0.06, "isotope": "2H", "quadrupole_coupling_size_MHz": 0.199, "highest_NQR_line_MHz": 0.152}, "H4": {"Vzz_1e21_V_per_m2": 2.86, "asymmetry": 0.04, "isotope": "2H", "quadrupole_coupling_size_MHz": 0.198, "highest_NQR_line_MHz": 0.15}, "H5": {"Vzz_1e21_V_per_m2": 2.67, "asymmetry": 0.08, "isotope": "2H", "quadrupole_coupling_size_MHz": 0.185, "highest_NQR_line_MHz": 0.142}, "H6": {"Vzz_1e21_V_per_m2": 3.03, "asymmetry": 0.02, "isotope": "2H", "quadrupole_coupling_size_MHz": 0.21, "highest_NQR_line_MHz": 0.158}, "H7": {"Vzz_1e21_V_per_m2": 2.64, "asymmetry": 0.08, "isotope": "2H", "quadrupole_coupling_size_MHz": 0.183, "highest_NQR_line_MHz": 0.14}, "H8": {"Vzz_1e21_V_per_m2": 2.6, "asymmetry": 0.08, "isotope": "2H", "quadrupole_coupling_size_MHz": 0.18, "highest_NQR_line_MHz": 0.138}, "H9": {"Vzz_1e21_V_per_m2": 2.64, "asymmetry": 0.08, "isotope": "2H", "quadrupole_coupling_size_MHz": 0.183, "highest_NQR_line_MHz": 0.141}, "O1": {"Vzz_1e21_V_per_m2": -14.9, "asymmetry": 0.03, "isotope": "17O", "quadrupole_coupling_size_MHz": 9.22, "highest_NQR_line_MHz": 2.76}, "O2": {"Vzz_1e21_V_per_m2": 15.7, "asymmetry": 0.41, "isotope": "17O", "quadrupole_coupling_size_MHz": 9.74, "highest_NQR_line_MHz": 2.83}, "O3": {"Vzz_1e21_V_per_m2": -15.0, "asymmetry": 0.04, "isotope": "17O", "quadrupole_coupling_size_MHz": 9.28, "highest_NQR_line_MHz": 2.78}, "O4": {"Vzz_1e21_V_per_m2": 15.8, "asymmetry": 0.37, "isotope": "17O", "quadrupole_coupling_size_MHz": 9.78, "highest_NQR_line_MHz": 2.86}, "N1": {"Vzz_1e21_V_per_m2": 4.32, "asymmetry": 0.24, "Vzz_axis": "at 84° to its shortest bond (to N)", "isotope": "14N", "quadrupole_coupling_size_MHz": 2.13, "highest_NQR_line_MHz": 1.73}, "N2": {"Vzz_1e21_V_per_m2": 1.64, "asymmetry": 0.66, "Vzz_axis": "at 50° to its shortest bond (to N)", "isotope": "14N", "quadrupole_coupling_size_MHz": 0.813, "highest_NQR_line_MHz": 0.743}, "N3": {"Vzz_1e21_V_per_m2": 10.6, "asymmetry": 0.23, "Vzz_axis": "at 15° to its shortest bond (to N)", "isotope": "14N", "quadrupole_coupling_size_MHz": 5.24, "highest_NQR_line_MHz": 4.23}, "F1": {"Vzz_1e21_V_per_m2": 28.7, "asymmetry": 0.2}, "F2": {"Vzz_1e21_V_per_m2": 28.4, "asymmetry": 0.09}, "F3": {"Vzz_1e21_V_per_m2": 28.8, "asymmetry": 0.2}, "F4": {"Vzz_1e21_V_per_m2": 29.0, "asymmetry": 0.12}}}, "structure": {"cell": {"a": 6.889, "b": 11.461, "c": 11.805, "alpha": 61.27, "beta": 87.05, "gamma": 79.11}, "sites": [["C", "2i", 0.001, 0.3564, 0.4045], ["C", "2i", 0.0355, 0.4137, 0.7702], ["C", "2i", 0.0445, 0.5376, 0.1455], ["C", "2i", 0.0593, 0.506, 0.6408], ["C", "2i", 0.0837, 0.3082, 0.3208], ["C", "2i", 0.0915, 0.2727, 0.8148], ["C", "2i", 0.1027, 0.3997, 0.1907], ["C", "2i", 0.1405, 0.1527, 0.8523], ["C", "2i", 0.1576, 0.1606, 0.3751], ["C", "2i", 0.2826, 0.9845, 0.3261], ["C", "2i", 0.3048, 0.972, 0.2042], ["C", "2i", 0.3895, 0.7949, 0.1538], ["C", "2i", 0.4063, 0.5402, 0.8349], ["C", "2i", 0.414, 0.5494, 0.3288], ["C", "2i", 0.4425, 0.6369, 0.7106], ["C", "2i", 0.45, 0.6468, 0.2045], ["C", "2i", 0.4581, 0.4031, 0.8759], ["C", "2i", 0.4655, 0.4121, 0.3704], ["H", "2i", 0.012, 0.7152, 0.4947], ["H", "2i", 0.0615, 0.6092, 0.0455], ["H", "2i", 0.1243, 0.4673, 0.5774], ["H", "2i", 0.1668, 0.3624, 0.126], ["H", "2i", 0.1638, 0.0077, 0.1491], ["H", "2i", 0.1904, 0.0462, 0.8907], ["H", "2i", 0.1734, 0.9279, 0.3881], ["H", "2i", 0.4142, 0.0278, 0.1417], ["H", "2i", 0.4226, 0.9501, 0.3821], ["O", "2i", 0.1672, 0.0794, 0.4892], ["O", "2i", 0.2142, 0.1268, 0.2822], ["O", "2i", 0.362, 0.8748, 0.0397], ["O", "2i", 0.3688, 0.8292, 0.2474], ["N", "2i", 0.2446, 0.892, 0.7697], ["N", "2i", 0.3167, 0.827, 0.7261], ["N", "2i", 0.3974, 0.7764, 0.6595], ["F", "2i", 0.3204, 0.5856, 0.4118], ["F", "2i", 0.3174, 0.5809, 0.9169], ["F", "2i", 0.4101, 0.3199, 0.9948], ["F", "2i", 0.4234, 0.3246, 0.4891]], "relaxed_in": "r²SCAN+rVV10", "starting_structure": "a measured one from the Crystallography Open Database"}, "ground_state": {"method": "r²SCAN+rVV10", "program": "dft", "energy_above_hull_meV_per_atom": 429, "magnetic_order": "none"}, "notes_on_the_results": {"notes": ["By Löwdin's projections, N1's p orbital along the axis of Vzz holds 1.00 electrons, and the two across it 1.21 each on average; N2's p orbital along the axis of Vzz holds 1.13 electrons, and the two across it 1.18 each on average; N3's p orbital along the axis of Vzz holds 0.98 electrons, and the two across it 1.43 each on average. These counts move charge from anions to cations, so they compare only between sites with like neighbours, and to about 0.03 electron. In our tests such counts followed large changes of a gradient, but not always those of about 10%.", "Where the asymmetry is near 1, Vzz's sign and axis say little.", "The remaining notes are on the crystal's structure and ground state.", "Its volume ends 6% smaller than in the measured structure from which it began. The calculation leaves out thermal and zero-point expansion."]}, "run_times": {"this_property": ["r²SCAN+rVV10 single point with electric field gradients (76 atoms, 60 k-points): 79 s on 16 vCPUs (Intel Xeon).", "r²SCAN+rVV10 single point (76 atoms, 60 k-points): 81 s on 16 vCPUs (Intel Xeon).", "Together these used 43 vCPU-minutes."]}}